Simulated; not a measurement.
{"formula": "ScZrAl2", "space_group": "Amm2", "property": "electric field gradients and quadrupole couplings", "method": {"name": "r²SCAN", "program": "dft", "known_error": "In our tests on 74 crystals, none a known magnet or with a U, 83 quadrupole couplings lay typically 10% from the measured ones, but small ones can be far off, and in four salts with nearly degenerate d orbitals Fe's Mössbauer splittings were mostly 1.6 to 3 times too large."}, "notes": ["The gradients are for atoms at rest. Vzz is the tensor's principal value of largest size. A coupling is the size of eQVzz/h, for the isotope's tabulated quadrupole moment Q (Stone, IAEA, INDC(NDS)-0833, 2021). A site's number counts its element's sites in the structure's order.", "The gradients are those of the magnetic state, whose order, uneven filling of the orbitals or slight distortion can give a site a gradient or an asymmetry that the structure's symmetry forbids. Where it makes a site's atoms differ, the largest is given. An NQR line leaves out the hyperfine field of that order, which would split it."], "caution": "Some of these results are doubtful; see the notes after them.", "structure": {"cell": {"a": 4.332, "b": 3.32, "c": 11.007}, "sites": [["Sc", "2a", 0, 0, 0], ["Zr", "2b", 0.5, 0, 0.3223], ["Al", "2a", 0, 0, 0.7316], ["Al", "2b", 0.5, 0, 0.5916]], "relaxed_in": "r²SCAN", "starting_structure": "a calculated one from the Alexandria database"}, "values": {"sites": {"Sc": {"Vzz_1e21_V_per_m2": -2.85, "asymmetry": 0.37, "isotope": "45Sc", "quadrupole_coupling_size_MHz": 15.2, "highest_NQR_line_MHz": 3.21}, "Zr": {"Vzz_1e21_V_per_m2": -5.57, "asymmetry": 0.93, "isotope": "91Zr", "quadrupole_coupling_size_MHz": 23.7, "highest_NQR_line_MHz": 6.33}, "Al1": {"Vzz_1e21_V_per_m2": 1.83, "asymmetry": 0.29, "Vzz_axis": "along b", "isotope": "27Al", "quadrupole_coupling_size_MHz": 6.5, "highest_NQR_line_MHz": 1.92}, "Al2": {"Vzz_1e21_V_per_m2": 2.37, "asymmetry": 0.5, "Vzz_axis": "along b", "isotope": "27Al", "quadrupole_coupling_size_MHz": 8.39, "highest_NQR_line_MHz": 2.41}}}, "ground_state": {"method": "r²SCAN", "program": "dft", "energy_above_hull_meV_per_atom": 52, "magnetic_order": "antiferromagnetic", "kind_of_order_is_decided_in_this_method": false}, "notes_on_the_results": {"notes": ["By Löwdin's projections, Al1's p orbital along the axis of Vzz holds 0.77 electrons, and the two across it 0.84 each on average; Al2's p orbital along the axis of Vzz holds 0.77 electrons, and the two across it 0.87 each on average. These counts move charge from anions to cations, so they compare only between sites with like neighbours, and to about 0.03 electron. In our tests an imbalance of under 0.2 electron followed the gradient poorly.", "At Sc and Zr, a coarser mesh of k-points may change the gradient by up to a quarter, or by 0.04 × 10²¹ V/m² where it is small.", "Where the asymmetry is near 1, Vzz's sign and axis say little.", "The remaining notes are on the crystal's structure and ground state.", "Another structure of this formula, one from Alexandria in space group P4/mmm, lies 12 meV per atom below the crystal.", "The magnetic order is undecided, since the lowest states are too close to rank with confidence. DFT often gives a metal weak moments that the real one lacks, so this one's may not be real."]}, "run_times": {"this_property": ["r²SCAN single point with electric field gradients, 2 runs (8 atoms, spin-polarised): 42 s (1,232 k-points) and 67 s (2,520 k-points) on 16 vCPUs (AMD EPYC).", "r²SCAN single point (8 atoms, 1,280 k-points, spin-polarised): 48 s on 16 vCPUs (AMD EPYC).", "Together these used 42 vCPU-minutes."]}}